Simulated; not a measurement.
{"formula": "C20H14OS", "space_group": "P2_1/m", "property": "effective masses", "method": {"name": "r²SCAN+rVV10 without spin–orbit coupling or phonons, as the bare bands' conductivity masses, averaged over each edge's carriers at 300 K", "program": "The DFT code and BoltzTraP2 26.3.1"}, "notes": ["A carrier's mass is the harmonic mean over directions.", "The distance to the next band is the least at one k-point, among the states within 0.1 eV of the edge.", "A density-of-states mass gives the effective density of states at 300 K, and can lie under the conductivity mass where a band isn't parabolic.", "Coordinates of k are in the reciprocal axes of the conventional cell."], "caution": "The crystal's structure or ground state is in some doubt; see the notes after the results.", "values": {"electron_mass_mₑ": 11, "electron_masses_by_direction_mₑ": {"along b": 6.3, "at 7° from a": 9.8, "at 7° from the normal to the ab plane": 44}, "electron_density_of_states_mass_mₑ": 7.4, "effective_density_of_conduction_states_at_300_K_per_cm3": 5.1e+20, "conduction_bottom_at": "Γ", "distance_to_the_next_conduction_band_eV": 0.08, "hole_mass_mₑ": 3.7, "hole_masses_by_direction_mₑ": {"along b": 1.9, "at 8° from the normal to the bc plane": 5.9, "at 8° from c": 8.3}, "hole_density_of_states_mass_mₑ": 3.1, "effective_density_of_valence_states_at_300_K_per_cm3": 1.3e+20, "valence_top_at": "zone-boundary point k = (0, 0, 0.5)", "distance_to_the_next_valence_band_eV": 0.32}, "structure": {"cell": {"a": 10.123, "b": 6.51, "c": 11.351, "beta": 110.67}, "sites": [["C", "2e", 0.0404, 0.25, 0.0626], ["C", "2e", 0.0694, 0.25, 0.6159], ["C", "2e", 0.0834, 0.25, 0.496], ["C", "2e", 0.1048, 0.25, 0.2856], ["C", "2e", 0.1452, 0.25, 0.1807], ["C", "2e", 0.178, 0.25, 0.7358], ["C", "2e", 0.3196, 0.25, 0.759], ["C", "2e", 0.3849, 0.25, 0.998], ["C", "2e", 0.4278, 0.25, 0.8833], ["C", "2e", 0.592, 0.25, 0.4367], ["C", "2e", 0.6008, 0.25, 0.5618], ["C", "2e", 0.7011, 0.25, 0.3891], ["C", "2e", 0.719, 0.25, 0.6716], ["C", "2e", 0.8457, 0.25, 0.4541], ["C", "2e", 0.8579, 0.25, 0.1547], ["C", "2e", 0.8609, 0.25, 0.6845], ["C", "2e", 0.8979, 0.25, 0.0498], ["C", "2e", 0.9209, 0.25, 0.5919], ["C", "2e", 0.9509, 0.25, 0.3985], ["C", "2e", 0.9612, 0.25, 0.2757], ["H", "2e", 0.0702, 0.25, 0.9799], ["H", "2e", 0.1444, 0.25, 0.8166], ["H", "2e", 0.2558, 0.25, 0.1908], ["H", "2e", 0.36, 0.25, 0.6823], ["H", "2e", 0.4796, 0.25, 0.0822], ["H", "2e", 0.4858, 0.25, 0.367], ["H", "2e", 0.5004, 0.25, 0.5761], ["H", "2e", 0.6688, 0.25, 0.2872], ["H", "2e", 0.6959, 0.25, 0.7581], ["H", "2e", 0.7464, 0.25, 0.1406], ["H", "2e", 0.8161, 0.25, 0.9574], ["H", "2e", 0.9344, 0.25, 0.781], ["H", "4f", 0.3225, 0.1134, -0.0006], ["O", "2e", 0.554, 0.25, 0.8956], ["S", "2e", 0.2213, 0.25, 0.4416]], "relaxed_in": "r²SCAN+rVV10", "starting_structure": "a measured one from the Crystallography Open Database"}, "ground_state": {"method": "r²SCAN+rVV10", "program": "dft", "energy_above_hull_meV_per_atom": 198, "magnetic_order": "none"}, "notes_on_the_results": {"notes": ["The remaining notes are on the crystal's structure and ground state.", "Its volume ends 6% smaller than in the measured structure from which it began. The calculation leaves out thermal and zero-point expansion.", "In our tests on crystals of molecules, so narrow a gap in r²SCAN+rVV10 was typically 25 to 40% narrower than HSE06's, which may itself be too narrow."], "on_the_method": {"known_error": "We have no test on crystals of molecules or on bands as narrow as its electrons' and holes', whose masses depend strongly on the functional, and whose real carriers often hop as small polarons."}}, "run_times": {"this_property": ["r²SCAN+rVV10 single point with band energies, 6 runs (72 atoms, 18 k-points): from 7 s (bands at 1 k-point) to 56 s (bands at 320 k-points) on 16 vCPUs (AMD EPYC), summing to 3.4 min.", "BoltzTraP2, band interpolation and Boltzmann transport (72 atoms, 6 bands, 330 irreducible k-points): 4 s on 4 vCPUs (AMD EPYC).", "Together these used 54 vCPU-minutes."]}}